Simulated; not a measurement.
{"formula": "Sr3Co4Ge4", "space_group": "I-43m", "property": "magnetic moments under pressure", "method": {"name": "r²SCAN, from cells of slightly less and more volume with the shape and atoms relaxed, at 0 K", "program": "dft", "known_error": "In our tests of r²SCAN on three strongly magnetic metals, the net moment's fall with pressure was within 12% of the measured one in two of them, but three times too small in YFe₂, and in 29 crystals whose d ln m/d ln V was 1 or more, another meta-GGA found no magnetic order in half, and typically differed by a factor of two in the rest."}, "notes": ["The remaining notes are on the crystal's structure and ground state.", "r²SCAN puts the magnetic metals Cr, Fe and Co too low in energy beside many of their compounds, so one that has been made can seem unstable, most of all where that element is among its competing phases.", "r²SCAN can give a metal moments that are too large, or that the real one lacks, and can choose the wrong order."], "structure": {"cell": {"a": 7.496}, "sites": [["Sr", "6b", 0, 0.5, 0.5], ["Co", "8c", 0.1299, 0.1299, 0.1299], ["Ge", "8c", 0.3127, 0.3127, 0.3127]], "relaxed_in": "r²SCAN", "starting_structure": "a calculated one from the Alexandria database"}, "values": {"log_moment_slope_with_log_volume": 2.41, "hydrostatic_bulk_modulus_GPa": 71.4}, "ground_state": {"method": "r²SCAN", "program": "dft", "energy_above_hull_meV_per_atom": 84, "magnetic_order": "antiferromagnetic"}, "notes_on_the_results": {"notes": ["With 2% less and more volume (steps of 0.02 in ln V), and the shape and atoms relaxed, in the same magnetic order, the pressure changes by +1.49 and −1.37 GPa, which is a bulk modulus of 71.4 GPa.", "The integral of the spin density's size, which is 0.61 μB per atom, changes by −5.25% when squeezed and by +4.41% when stretched, so d ln m/d ln V is 2.41."]}, "run_times": {"this_property": ["r²SCAN relaxation in a fixed cell, 3 runs (22 atoms, 256 k-points, spin-polarised): from 47 s (2 steps) to 1.8 min (4 steps) on 16 vCPUs (Intel Xeon), summing to 3.8 min."]}}